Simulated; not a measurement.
{"formula": "Li2BeF4", "space_group": "R-3", "property": "spin–orbit splittings at the band edges", "method": {"name": "r²SCAN with spin–orbit coupling", "program": "dft", "known_error": "In our tests on 11 semiconductors with no atom heavier than tellurium, r²SCAN's split-off energies were typically 5% under the measured ones (in Carrier and Wei, arXiv:cond-mat/0403409), while its gaps are usually too narrow, and its spin splittings have had only one test against measurement (Sakano et al., arXiv:1205.3005)."}, "notes": ["The bands, and so the gap, were made self-consistent with spin–orbit coupling, with no atom moved.", "The crystal has an inversion, which with time reversal keeps every level twofold, so no band's spins are split.", "Coordinates of k are in the reciprocal axes of the conventional cell.", "The remaining notes are on the crystal's structure and ground state.", "The gap of a halide in r²SCAN is typically 25 to 35% too narrow, by our tests."], "structure": {"cell": {"a": 13.257, "c": 8.856}, "sites": [["Li", "18f", 0.0168, 0.2078, 0.0851], ["Li", "18f", 0.0209, 0.2148, 0.4183], ["Be", "18f", 0.0157, 0.2122, 0.7504], ["F", "18f", 0.0057, 0.3237, 0.7512], ["F", "18f", 0.0762, 0.2046, 0.8963], ["F", "18f", 0.0827, 0.21, 0.6067], ["F", "18f", 0.1055, 0.2158, 0.2521]], "relaxed_in": "r²SCAN", "starting_structure": "a measured one from the Crystallography Open Database"}, "values": {"r²SCAN_gap_without_the_coupling_eV": 8.6, "r²SCAN_gap_with_the_coupling_eV": 8.59, "valence_top_at": "near k = (0, 0, 0.25)", "conduction_bottom_at": "Γ", "valence_spin_splitting_meV": 0, "valence_spin_splitting_coefficient_α_eV_Å": 0, "conduction_spin_splitting_meV": 0, "conduction_spin_splitting_coefficient_α_eV_Å": 0}, "ground_state": {"method": "r²SCAN", "program": "dft", "energy_above_hull_meV_per_atom": 0, "magnetic_order": "none"}, "notes_on_the_results": {"notes": ["Without the coupling, neither edge is a threefold level that lies clear of the other bands, so no split-off energy is given."]}, "run_times": {"this_property": ["r²SCAN+SOC single point with band energies (42 atoms, 3×3×3 k-mesh, with a search for the band edges over many further k-points): 16 s on 16 vCPUs (AMD EPYC)."]}}